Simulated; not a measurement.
{"formula": "Lu3O2F5", "space_group": "Pnma", "property": "orbital make-up of the electronic states", "method": {"name": "r²SCAN, with Löwdin's projections of the states", "program": "our DFT code", "known_error": "In our tests on 61 crystals, our DFT code and VASP agreed within 0.05 eV on a centre and 1 point on a share nine times in ten, but another choice of orbitals often changes a share by 10 to 60% of itself, and typically moves a centre by 0.1 eV, or by 0.3 for an early metal's d and 0.7 for a metal's p."}, "notes": ["Our DFT code projects the states on free atoms' orbitals, made orthogonal by Löwdin's method, and our own script averages over energy, so counts and shares are approximate.", "A shell's centre is the mean energy of the middle 80% of its filled states, over all its element's atoms, and its marks are the means around their 10% and 90% points. Its count includes its share of the bonds, so a formally empty shell has one too.", "What a shell has below the lowest energy that is counted, as in the 2s bands of N, O and F, is left out, so its count can be short.", "Energies are from the valence-band top, and states are counted down to −12 eV. A shell may have gaps between its marks, so its centre is a mean and needn't be a level. Weight in a distant band can pull a mark far out, and the centre too.", "The shares of the highest filled and the lowest empty state are means over any states that are degenerate with them. Those within 0.3 eV can differ, since a flatter band nearby can outweigh that state.", "The d shell of Lu is wide enough to take in part of the neighbours' states, so its weight in the filled states can be too high.", "r²SCAN puts Lu's filled 4f levels too high, so their centre is too shallow, and their share of the highest filled states can be too high.", "These states are calculated without spin–orbit coupling, which would split Lu 4f.", "The remaining notes are on the crystal's structure and ground state.", "The gap of a halide in r²SCAN is typically 25 to 35% too narrow, by our tests."], "caution": "Some of these results are doubtful; see the notes after them.", "structure": {"cell": {"a": 5.527, "b": 16.869, "c": 5.255}, "sites": [["Lu", "4c", 0.2376, 0.25, 0.0435], ["Lu", "8d", 0.1732, 0.0973, 0.461], ["O", "8d", 0.0381, 0.6685, 0.7982], ["F", "4c", 0.1104, 0.25, 0.6421], ["F", "8d", 0.118, 0.5138, 0.7146], ["F", "8d", 0.1647, 0.6256, 0.3258]], "relaxed_in": "r²SCAN", "starting_structure": "a calculated one from the Materials Project"}, "values": {"filled_shells": {"Lu 5d": {"electrons_per_atom": 1.1, "centre_eV": -3.34, "lower_mark_eV": -5.1, "upper_mark_eV": -0.7}, "Lu 4f": {"electrons_per_atom": 14.0, "centre_eV": -1.61, "lower_mark_eV": -2.1, "upper_mark_eV": -1.1}, "O 2p": {"electrons_per_atom": 4.9, "centre_eV": -1.42, "lower_mark_eV": -3.0, "upper_mark_eV": -0.3}, "F 2p": {"electrons_per_atom": 5.6, "centre_eV": -3.92, "lower_mark_eV": -5.1, "upper_mark_eV": -2.3}}, "shares_within_0.3_eV_of_the_valence_band_top_percent": {"O 2p": 67, "Lu 4f": 22, "Lu 5d": 5, "F 2p": 4, "the rest": 2}, "shares_within_0.3_eV_of_the_conduction_band_bottom_percent": {"Lu 5d": 9, "F 2p": 1, "O 2p": 1, "the rest": 89}, "shares_of_the_highest_filled_state_percent": {"O 2p": 74, "Lu 4f": 17, "Lu 5d": 4, "F 2p": 3, "the rest": 2}, "shares_of_the_lowest_empty_state_percent": {"Lu 5d": 6, "the rest": 93}}, "ground_state": {"method": "r²SCAN", "program": "our DFT code", "energy_above_hull_meV_per_atom": 0, "magnetic_order": "none"}, "notes_on_the_results": {"notes": ["The rest of the states lies in shells that aren't named, such as most elements' outer s, or in no orbital, as between the atoms. At the conduction-band bottom it is so large that the named shells are a poor description. Most metals' empty p shells aren't projected on, so their neighbours' counts and shares take in part of that weight."]}, "run_times": {"this_property": ["Our DFT code, r²SCAN single point with density of states (40 atoms, 75 k-points, 440-point k-mesh for the density of states): 2.1 min on 16 vCPUs (AMD EPYC)."]}}